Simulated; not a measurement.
{"formula": "La6MoO12", "space_group": "R-3", "property": "electronic permittivity and Born charges", "method": {"name": "HSE06 perturbation theory, with the ions held, on the structure from r²SCAN", "program": "dft", "known_error": "In our tests of HSE06 on 19 crystals without moments, the electronic permittivity was typically 2% from the measured one, and at worst 35% too low."}, "notes": ["The indices and the reflectance, at normal incidence, hold well below the gap and above the vibrations, and the polarisability is by Clausius and Mossotti's relation. A single permittivity is a mean over directions, and the single index and the reflectance follow from the mean electronic permittivity. The principal indices are listed lowest first, and the birefringence is their spread.", "Tensors have x along a and y in the plane of a and b, and a Born tensor is that of the atom at its site's listed position, with a row for each direction of the field. An element's sites are numbered in the structure's order.", "The structure's stability wasn't tested in HSE06.", "The remaining notes are on the crystal's structure and ground state.", "The gap in r²SCAN is typically 20 to 30% too narrow, by our tests."], "structure": {"cell": {"a": 10.295, "c": 9.936}, "sites": [["La", "18f", 0.0481, 0.2565, 0.6487], ["Mo", "3a", 0, 0, 0], ["O", "18f", 0.0374, 0.2276, 0.4045], ["O", "18f", 0.0404, 0.1754, 0.8939]], "relaxed_in": "r²SCAN", "starting_structure": "a calculated one from the Alexandria database"}, "values": {"electronic_permittivity": 4.25, "refractive_index": 2.06, "principal_refractive_indices": [2.018, 2.081, 2.081], "birefringence": 0.063, "reflectance_below_the_gap": 0.12, "electronic_polarisability_Å3_per_formula_unit": 37.7, "electronic_permittivity_tensor": [[4.33, 0, 0], [0, 4.33, 0], [0, 0, 4.07]], "born_charges_e": [{"site": "La", "mean": 4.17, "tensor": [[4.47, 0.24, -0.36], [0.21, 3.95, -0.12], [-0.46, 0.2, 4.08]]}, {"site": "Mo", "mean": 7.95, "tensor": [[8.59, -0.25, 0], [0.25, 8.59, 0], [0, 0, 6.66]]}, {"site": "O1", "mean": -2.75, "tensor": [[-3.0, -0.24, -0.13], [-0.22, -2.74, 0.09], [-0.11, 0, -2.51]]}, {"site": "O2", "mean": -2.74, "tensor": [[-1.95, 0.74, -0.4], [0.67, -3.59, 1.23], [-0.43, 1.29, -2.68]]}]}, "ground_state": {"method": "r²SCAN", "program": "dft", "energy_above_hull_meV_per_atom": 8, "magnetic_order": "none"}, "run_times": {"this_property": ["HSE06 single point (19 atoms, 3×3×3 k-mesh): 40 s on 16 vCPUs (AMD EPYC).", "HSE06 DFPT permittivity and Born charges with their ground state (19 atoms, 3×3×3 k-mesh): 4.8 min on 16 vCPUs (AMD EPYC).", "Together these used 88 vCPU-minutes."]}}